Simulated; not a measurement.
{"film": "amorphous InGaZnO₄", "defect": "one added H", "method": "Plane-wave PAW DFT in VASP 6.6.1, with the potentials In_d, Ga_d_GW, Zn, O and H, at 450 eV, in a periodic amorphous cell of about 72 metal atoms, made self-consistent at the one k-point (¼, ¼, ¼). Each run begins with a rough one in PBEsol, which in a charged cell gives a BRMIX warning, as it starts from neutral atoms. Every run is a single point at a structure that r²SCAN relaxed in our DFT code, in a cell that a learned potential had quenched. A defect's structure is a minimum from a search about one site. It needn't be the lowest there, nor its charge the stable one. The cell has one defect for about 100 O, and a uniform background cancels any charge. Its O are matched to the perfect film's by the least movement, which also names any vacant site, and a distance from the defect is from the nearest of that site and its H. r²SCAN and LAK are meta-GGAs, and HSE06 is a screened hybrid. A quadrupole coupling, as NMR sees it, is C_Q = eQV_zz/h, where V_zz is the largest principal value in size of the electric field gradient at the nucleus, with the atoms at rest and no spin. η is that tensor's asymmetry, from 0 to 1, and near 1 the sign of C_Q means little. Q is 2.85783 for ²H, −25.58 for ¹⁷O, 772 for ¹¹⁵In, 107 for ⁷¹Ga and 122 for ⁶⁷Zn, in mb (Pyykkö, Mol. Phys. 116, 1328, 2018), the last good to 8%. The cores are frozen, so their polarisation is left out. The atoms described are any H, any hydroxyl's O, the nearest metal to any H on metal and, where electrons are trapped, the nearby metal or pair of metals whose spheres gain most s electrons in r²SCAN. Beside an H, those must also match the metals that hold the electrons in our DFT code. If that leaves no O or no metal, the most changed one is added, which is that within 4 Å whose 1s level the defect moves most, up or down. In, Ga and Zn count as bonded to O within 2.65, 2.35 and 2.5 Å, and to H within 2.45, 2.2 and 2.25, and H to O within 1.3.", "film's_making": "The film is modelled by 8 cubic, periodic and stoichiometric cells of 168 atoms, with no surface and no hydrogen of their own. A learned potential cooled each from a melt, at 10 K/ps from 1,900 to 700 K, at no pressure. r²SCAN relaxed the cells to zero pressure, though a cube keeps a shear stress of about 1 GPa, and aged them: it put a vacancy (neutral, and +2) or a proton at each O, or a hydride beside each metal atom, relaxed, undid that and relaxed again, and kept any form that was over 0.04 eV lower with no O–O or metal–metal bond. A wider search can still find lower ones. A sputtered or ALD film isn't made so, and its structure may differ.", "known_errors": "Against PySCF's r²SCAN with all electrons in 11 small molecules, the gradients at In, Ga and Zn were on average 10 to 12% too small with the usual potentials, and 2 to 4% with semicore ones, which free the next s and p shells. With either they were about 4% too small at O, and 3% too large at H. In four cells of amorphous InGaZnO₄, semicore potentials raised In's by 10%, Ga's by 9% and Zn's by 4%. No value here is corrected for that. In five defects' cells with the usual potentials, a cutoff of 600 eV or four k-points moved an element's in r²SCAN by under 1% on average. No larger cell was tried, and no second code has repeated a film.", "lab_check": "Against seven measured couplings of Zn, Ga and O in crystalline oxides and hydroxides, r²SCAN's median miss was 20%, which misses our bar of 15%, LAK's 20% and HSE06's 18%. r²SCAN's were 20 to 26% too small at three Ga, 43% at the one Zn, and up to 17% too large at three O. With semicore potentials, which we tried afterwards, its median miss was 18%. We found none at In or H, or in a film.", "series": "Quadrupole couplings: added H atoms in amorphous InGaZnO₄", "cell": {"name": "cell 4, site 136", "atoms_with_no_defect": "In24 Ga24 Zn24 O96", "side_Å": 12.96, "film's_density_g/cm³": 5.84}, "charge": "+1", "hydrogen_is": "a hydroxyl", "atoms_within_4_Å_of_the_defect_or_described_below,_by_their_numbers_in_this_cell,_xyz_in_Å": "H 168: 0.00 0.00 0.00; O 117: 0.77 0.20 -0.56; O 105: -1.19 -1.90 -0.40; In 8: 0.70 -1.91 -1.30; O 139: -1.75 1.07 -1.63; In 1: 1.00 2.42 -0.10; O 87: 1.72 -0.43 2.30; Ga 31: -0.06 1.01 -2.75; O 151: -2.25 1.16 1.49; In 2: 2.94 -0.49 0.51; O 136: -0.38 -0.92 -2.87; Ga 33: -2.26 2.04 -0.20; O 88: 0.31 2.42 1.84; O 131: 1.87 -2.44 0.45; In 18: -2.48 -0.94 -1.77; O 156: 2.91 1.56 0.40; O 148: 0.60 2.69 -2.15; O 108: -1.03 3.49 -0.28; Ga 37: -1.31 2.18 2.69; In 23: -1.55 -3.29 1.07; In 9: 1.43 1.33 3.29; Zn 51: -3.51 -0.31 1.57; O 91: 3.40 -1.14 -1.51; In 16: 1.62 -2.48 2.60", "about_this_form": ["A wider search in r²SCAN has since found a lower form at this site and charge."], "nuclei": [{"nucleus": "²H of atom 168", "is": "a hydroxyl's H", "neighbours_(and_how_many_O_each_metal_has)": "nearest O at 0.974 and 2.27 Å; its O has In at 2.23 Å (5 O), In at 2.28 Å (6 O), In at 2.52 Å (6 O)", "C_Q_MHz": {"r²SCAN": 0.277, "LAK": 0.276, "HSE06": 0.279}, "η": {"r²SCAN": 0.08, "LAK": 0.08, "HSE06": 0.08}}, {"nucleus": "¹⁷O of atom 117", "is": "a hydroxyl's O", "neighbours_(and_how_many_O_each_metal_has)": "In at 2.23 Å (5 O), In at 2.28 Å (6 O), In at 2.52 Å (6 O); H at 0.974 Å", "from_the_defect_Å": 0.97, "in_the_perfect_film": "Ga at 2.03 Å (6 O), In at 2.12 Å (5 O), In at 2.18 Å (6 O), In at 2.50 Å (6 O)", "moved_from_there_Å": 0.48, "in_the_perfect_film_in_r²SCAN": {"C_Q_MHz": 5.1, "η": 0.54}, "C_Q_MHz": {"r²SCAN": -6.12, "LAK": -6.51, "HSE06": -6.02}, "η": {"r²SCAN": 0.8, "LAK": 0.71, "HSE06": 0.85}}, {"nucleus": "¹¹⁵In of atom 8", "is": "the most changed metal within 4 Å", "neighbours": "O at 2.09, 2.09, 2.15, 2.17 and 2.23 Å; nearest metal Ga at 3.20 Å", "from_the_defect_Å": 2.42, "in_the_perfect_film": "O at 2.06, 2.12, 2.15, 2.16 and 2.17 Å; nearest metal In at 3.14 Å", "moved_from_there_Å": 0.17, "in_the_perfect_film_in_r²SCAN": {"C_Q_MHz": -126, "η": 0.35}, "C_Q_MHz": {"r²SCAN": -232, "LAK": -230, "HSE06": -247}, "η": {"r²SCAN": 0.92, "LAK": 0.93, "HSE06": 0.9}}], "other_atoms_within_4_Å": {"columns": "the atom (and its neighbours), its distance from the defect in Å, C_Q in MHz in the perfect film in r²SCAN, the same here in r²SCAN, LAK and HSE06, and η here in r²SCAN", "rows": ["O 105 (In3) 2.27 5.02 4.48 4.03 4.80 0.30", "O 139 (InGa2) 2.62 -4.30 -4.37 -4.14 -4.49 0.90", "In 1 (6 O) 2.62 -202 -207 -207 -217 0.89", "O 87 (In3) 2.90 5.06 5.08 4.62 5.39 0.71", "Ga 31 (5 O, was 6 O) 2.93 13.6 -15.3 -15.5 -15.8 0.21", "O 151 (Ga2Zn) 2.94 6.09 5.91 5.50 6.08 0.06", "In 2 (6 O) 3.03 -119 95 95 96 0.53", "O 136 (In3Ga) 3.04 -1.36 1.86 1.82 1.89 0.30", "Ga 33 (4 O) 3.05 -24.3 -23.0 -23.0 -23.8 0.34", "O 88 (In2Ga) 3.06 -3.70 -3.94 -3.71 -4.12 0.85", "O 131 (In3Ga) 3.11 1.97 1.94 1.80 2.10 0.45", "In 18 (6 O) 3.19 -152 -155 -154 -165 0.77", "O 156 (In2Ga) 3.32 3.72 4.59 4.20 4.86 0.39", "O 148 (InGa2Zn) 3.49 -2.04 3.06 2.98 3.13 0.44", "O 108 (InGa2Zn) 3.65 2.99 2.87 2.78 2.89 0.83", "Ga 37 (4 O) 3.70 -12.5 -11.8 -11.8 -12.5 0.26", "In 23 (6 O) 3.79 74 -63 -62 -66 0.86", "In 9 (5 O) 3.83 228 190 187 197 0.30", "Zn 51 (4 O) 3.86 17.1 16.1 16.4 16.7 0.47", "O 91 (In2Ga) 3.90 4.40 4.70 4.46 4.93 0.25", "In 16 (5 O) 3.95 -172 -172 -169 -182 0.73"]}, "run_times": ["r²SCAN ground state, with core levels and field gradients, in VASP, 2 runs (168 to 169 atoms): 938 to 1,881 s each on 16 vCPUs (AMD EPYC, Intel Xeon).", "LAK ground state, with core levels and field gradients, in VASP (169 atoms): 926 s on 16 vCPUs (Intel Xeon).", "HSE06 ground state, with core levels and field gradients, in VASP (169 atoms): 3,874 s on 16 vCPUs (AMD EPYC)."]}